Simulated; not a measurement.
{"formula": "MgZn2O3", "space_group": "Cc", "property": "Seebeck coefficient against doping and temperature", "of": {"carriers": "electrons"}, "method": {"name": "Boltzmann equation at a constant relaxation time, on r²SCAN's bands with spin–orbit coupling", "program": "The DFT code and BoltzTraP2 26.3.1", "known_error": "In our only tests with gaps over 1 eV in r²SCAN, on three oxides and TiCoSb, whose gaps reach 2.2 eV, it fell short of all 14 measured coefficients, typically by a third."}, "notes": ["BoltzTraP2 interpolated the bands from 329 k-points that symmetry leaves distinct, and misses further points near the edges by about 1 meV.", "Each mass is that of one parabolic band with as many electrons and the same conductivity or Seebeck coefficient.", "The values without an axis are for grains of all orientations side by side. In so low a symmetry the axes are the conductivity's principal ones, which are found anew at each doping and temperature.", "While one sign of carrier conducts, the coefficient depends on how the relaxation time changes with energy, and not on its length. The second set of values has scattering in proportion to the density of states, which in doped crystals missed measurements by more, nearly always falling short, and sometimes had the wrong sign.", "The highest power factor is sought among the dopings of 10¹⁷ to 10²¹ per cm³ that give the coefficient the carriers' own sign, and leave the Fermi level within 0.5 eV of the gap.", "Doping only moves the Fermi level in the static crystal's bands, which is crude at 10²¹ per cm³. Phonon drag and polarons are left out, and whether the crystal can be so doped or so heated isn't calculated.", "The remaining notes are on the crystal's structure and ground state.", "The gap of an oxide of Zn, Cd, In or tetravalent Sn in r²SCAN is often half the real one."], "caution": "Some of these results are doubtful; see the notes after them.", "values": {"net_doping_per_cm3": [1e+18, 1e+19, 1e+20, 1e+21], "seebeck_coefficient_microvolt_per_K": {"300 K": [-327, -147, -40, null], "600 K": [-418, -226, -79, null], "900 K": [-473, -278, -112, null]}, "seebeck_coefficient_with_scattering_by_density_of_states_microvolt_per_K": {"300 K": [-277, -108, -21, null], "600 K": [-366, -178, -45, null], "900 K": [-418, -226, -69, null]}, "seebeck_coefficient_by_axis_microvolt_per_K": {"best conducting": {"300 K": [-327, -147, -40, null], "600 K": [-418, -226, -78, null], "900 K": [-472, -278, -112, null]}, "second": {"300 K": [-327, -147, -40, null], "600 K": [-418, -226, -79, null], "900 K": [-473, -278, -112, null]}, "third": {"300 K": [-327, -147, -40, null], "600 K": [-418, -226, -79, null], "900 K": [-473, -278, -112, null]}}, "conductivity_over_relaxation_time_1e18_per_ohm_m_s": {"300 K": [0.1, 0.98, 8.7, null], "600 K": [0.096, 0.94, 8.5, null], "900 K": [0.092, 0.91, 8.3, null]}, "conductivity_over_relaxation_time_by_axis_1e18_per_ohm_m_s": {"best conducting": {"300 K": [0.1, 0.99, 8.7, null], "600 K": [0.097, 0.95, 8.6, null], "900 K": [0.092, 0.91, 8.4, null]}, "second": {"300 K": [0.1, 0.98, 8.6, null], "600 K": [0.095, 0.94, 8.5, null], "900 K": [0.091, 0.9, 8.3, null]}, "third": {"300 K": [0.1, 0.98, 8.6, null], "600 K": [0.095, 0.94, 8.5, null], "900 K": [0.091, 0.9, 8.3, null]}}, "fermi_level_above_the_conduction_band_bottom_eV": {"300 K": [-0.03, 0.05, 0.26, null], "600 K": [-0.12, 0.01, 0.25, null], "900 K": [-0.23, -0.04, 0.24, null]}, "conductivity_mass_in_electron_masses": {"300 K": [0.28, 0.29, 0.33, null], "600 K": [0.29, 0.3, 0.33, null], "900 K": [0.31, 0.31, 0.34, null]}, "seebeck_mass_in_electron_masses": {"300 K": [0.27, 0.27, 0.29, null], "600 K": [0.28, 0.28, 0.29, null], "900 K": [0.28, 0.28, 0.3, null]}, "highest_power_factor_over_relaxation_time_1e10_W_per_m_K2_s": {"300 K": 2.1, "600 K": 5.9, "900 K": 11}, "doping_at_that_power_factor_per_cm3": {"300 K": 1e+19, "600 K": 4e+19, "900 K": 7e+19}, "seebeck_coefficient_at_that_power_factor_microvolt_per_K": {"300 K": -134, "600 K": -135, "900 K": -133}, "gap_of_these_bands_eV": 2.03}, "structure": {"cell": {"a": 5.576, "b": 9.65, "c": 5.587, "beta": 109.62}, "sites": [["Mg", "4a", 0, 0.0844, 0], ["Zn", "4a", 0.0005, 0.2495, 0.5022], ["Zn", "4a", 0.0031, 0.4174, 0.0023], ["O", "4a", 0.3742, 0.0837, 0.1265], ["O", "4a", 0.377, 0.25, 0.6264], ["O", "4a", 0.3783, 0.4184, 0.1275]], "relaxed_in": "r²SCAN", "starting_structure": "a calculated one from the Alexandria database"}, "ground_state": {"method": "r²SCAN", "program": "dft", "energy_above_hull_meV_per_atom": 47, "magnetic_order": "none"}, "notes_on_the_results": {"notes": ["The bands have a gap of 2.03 eV, against a gap of 2.03 eV without spin–orbit coupling.", "Within 0.3 eV of their bottom, the conduction bands have minima at Γ (one valley).", "A null Seebeck coefficient at one doping is where the Fermi level would lie over 0.5 eV beyond the gap, which wasn't calculated."]}, "run_times": {"this_property": ["r²SCAN+SOC single point with band energies, 3 runs (12 atoms, 4×4×4 k-mesh): from 14 s (bands at 84 k-points) to 31 s (bands at 225 k-points) on 16 vCPUs (AMD EPYC), summing to 59 s.", "BoltzTraP2, band interpolation and Boltzmann transport (12 atoms, 16 bands, 329 irreducible k-points): 9 s on 4 vCPUs (Intel Xeon).", "BoltzTraP2, band interpolation and search for valleys (12 atoms, 16 bands, 329 irreducible k-points): 5 s on 4 vCPUs (AMD EPYC).", "Together these used 17 vCPU-minutes."]}}